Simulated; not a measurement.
{"formula": "Ca3EuCl4F4", "space_group": "P4mm", "property": "effective masses", "method": {"name": "r²SCAN without spin–orbit coupling or phonons, as the bare bands' conductivity masses, averaged over each edge's carriers at 300 K", "program": "The DFT code and BoltzTraP2 26.3.1", "known_error": "We have no test on magnets or on bands as narrow as its holes', whose masses depend strongly on the functional, and whose real carriers often hop as small polarons."}, "notes": ["A carrier's mass is the harmonic mean over directions.", "The distance to the next band is the least at one k-point, among the states within 0.1 eV of the edge.", "A density-of-states mass is that of one band with both spins which would hold as many carriers.", "Spin–orbit coupling on its heavy atoms can change the masses markedly.", "The moments are held in their order, which a real crystal may have lost at 300 K. Another order, even of nearly the same energy, can halve or double a heavy mass.", "Values are capped at 50 mₑ. A heavier mass is only rough, and the interpolation's noise can make it far too light.", "r²SCAN puts europium's filled 4f states too high, so the holes here may be theirs where a real crystal's aren't.", "The remaining notes are on the crystal's structure and ground state.", "r²SCAN can make the volume of a compound of divalent Eu 5% too small.", "r²SCAN puts europium's filled 4f states too high, so the real gap may be much wider than r²SCAN's.", "r²SCAN can choose the wrong magnetic order, or give one to a crystal that really has none."], "caution": "Some of these results are doubtful; see the notes after them.", "structure": {"cell": {"a": 3.93, "c": 13.743}, "sites": [["Ca", "1a", 0, 0, 0], ["Ca", "1a", 0, 0, 0.4884], ["Ca", "1b", 0.5, 0.5, 0.1898], ["Eu", "1b", 0.5, 0.5, 0.6924], ["Cl", "1a", 0, 0, 0.2664], ["Cl", "1a", 0, 0, 0.771], ["Cl", "1b", 0.5, 0.5, 0.4081], ["Cl", "1b", 0.5, 0.5, 0.9193], ["F", "2c", 0.5, 0, 0.0935], ["F", "2c", 0.5, 0, 0.5827]], "relaxed_in": "r²SCAN", "starting_structure": "a calculated one, made by putting other elements into a structure from the Materials Project or the Crystallography Open Database and relaxing it with the learned potential PET-OMat"}, "values": {"electron_mass_mₑ": 0.8, "electron_masses_by_direction_mₑ": {"in the ab plane": 0.57, "along c": 4.2}, "electron_density_of_states_mass_mₑ": 0.58, "effective_density_of_conduction_states_at_300_K_per_cm3": 1.1e+19, "conduction_bottom_at": "Γ", "distance_to_the_next_conduction_band_of_its_spin_eV": 0.41, "distance_to_the_conduction_bottom_of_the_other_spin_eV": 0.18, "hole_mass_mₑ": "over 50", "hole_masses_by_direction_mₑ": {"in the ab plane": "over 50", "along c": "over 50"}, "hole_density_of_states_mass_mₑ": 23, "effective_density_of_valence_states_at_300_K_per_cm3": 2.7e+21, "valence_top_at": "A", "distance_to_the_next_valence_band_of_its_spin_eV": 0.0, "distance_to_the_valence_top_of_the_other_spin_eV": "over 3"}, "ground_state": {"method": "r²SCAN", "program": "dft", "energy_above_hull_meV_per_atom": 6, "magnetic_order": "ferromagnetic", "kind_of_order_is_decided_in_this_method": false}, "notes_on_the_results": {"notes": ["Holes, whose edge lies at A: 100 mₑ in the ab plane and over 100000 along c, with a harmonic mean of 150. Their density-of-states mass, that of one band with both spins which would hold as many carriers as all their valleys do, is 22.8 mₑ. At the edge's own wavevector, the next band of its spin lies 0.11 eV lower. Among the states within 0.1 eV of the edge, that vertical distance falls to zero. The other spin's edge lies about 4.81 eV lower.", "The gap of these bands, 1.17 eV, is well under HSE06's, 3.23, so their edges may be other states than the real ones, or have other shapes.", "The remaining notes are on the crystal's structure and ground state.", "The magnetic order is undecided, since the lowest states are too close to rank with confidence."]}, "run_times": {"this_property": ["r²SCAN single point with band energies, 5 runs (12 atoms, 256 k-points, spin-polarised): from 15 s (bands at 64 k-points) to 42 s (bands at 320 k-points) on 16 vCPUs, summing to 2.4 min.", "r²SCAN single point with band energies (12 atoms, 256 k-points, bands at 1 k-point, spin-polarised): 37 s on 4 vCPUs (Intel Xeon).", "BoltzTraP2, band interpolation and Boltzmann transport (12 atoms, 11 bands, 134 irreducible k-points): 5 s on 4 vCPUs (Intel Xeon).", "Together these used 41 vCPU-minutes."]}}